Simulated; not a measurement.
{"formula": "Ca2NiPt3Ga4", "space_group": "P-4m2", "property": "electric field gradients and quadrupole couplings", "method": {"name": "r²SCAN", "program": "our DFT code", "known_error": "These runs use our DFT code's usual PAW data, as the ground state did."}, "notes": ["The gradients are for atoms at rest. Vzz is the tensor's principal value of largest size. A coupling is the size of eQVzz/h, for the isotope's tabulated quadrupole moment Q (Stone, IAEA, INDC(NDS)-0833, 2021). A site's number counts its element's sites in the structure's order.", "Spin–orbit coupling is left out, which can move the gradients at and beside Pt. In our tests it moved some heavy elements' by next to nothing, and Bi's in Bi₂Se₃ by over half.", "The gradients are those of the magnetic state, whose order, uneven filling of the orbitals or slight distortion can give a site a gradient or an asymmetry that the structure's symmetry forbids. Where it makes a site's atoms differ, the largest is given. An NQR line leaves out the hyperfine field of that order, which would split it."], "caution": "Some of these results are doubtful; see the notes after them.", "values": {"sites": {"Ca": {"Vzz_1e21_V_per_m2": 1.42, "asymmetry": 0.09, "isotope": "43Ca", "quadrupole_coupling_size_MHz": 1.4, "highest_NQR_line_MHz": 0.301}, "Ni": {"Vzz_1e21_V_per_m2": -1.2, "asymmetry": 0.0, "isotope": "61Ni", "quadrupole_coupling_size_MHz": 4.7, "highest_NQR_line_MHz": 2.35}, "Pt1": {"Vzz_1e21_V_per_m2": 11.5, "asymmetry": 0.0, "Vzz_axis": "along c"}, "Pt2": {"Vzz_1e21_V_per_m2": -10.7, "asymmetry": 0.07, "Vzz_axis": "along c (towards a neighbouring Ga)"}, "Ga1": {"Vzz_1e21_V_per_m2": -3.12, "asymmetry": 0.0, "isotope": "69Ga", "quadrupole_coupling_size_MHz": 12.9, "highest_NQR_line_MHz": 6.45}, "Ga2": {"Vzz_1e21_V_per_m2": -2.72, "asymmetry": 0.0, "isotope": "69Ga", "quadrupole_coupling_size_MHz": 11.3, "highest_NQR_line_MHz": 5.63}, "Ga3": {"Vzz_1e21_V_per_m2": 4.17, "asymmetry": 0.94, "isotope": "69Ga", "quadrupole_coupling_size_MHz": 17.3, "highest_NQR_line_MHz": 9.82}}}, "structure": {"cell": {"a": 4.159, "c": 10.528}, "sites": [["Ca", "2g", 0, 0.5, 0.2447], ["Ni", "1a", 0, 0, 0], ["Pt", "1b", 0.5, 0.5, 0], ["Pt", "2g", 0, 0.5, 0.6384], ["Ga", "1c", 0.5, 0.5, 0.5], ["Ga", "1d", 0, 0, 0.5], ["Ga", "2g", 0, 0.5, 0.8752]], "relaxed_in": "r²SCAN", "starting_structure": "a calculated one from the Alexandria database"}, "ground_state": {"method": "r²SCAN", "program": "our DFT code", "energy_above_hull_meV_per_atom": 17, "magnetic_order": "ferromagnetic", "kind_of_order_is_decided_in_this_method": false}, "notes_on_the_results": {"notes": ["By Löwdin's projections in our DFT code, Pt1's d orbitals hold 9.02 electrons, and dxy + dx²−y² − (dxz + dyz)/2 − dz² is −0.10, with z along the axis of Vzz; Pt2's d orbitals hold 9.05 electrons, and dxy + dx²−y² − (dxz + dyz)/2 − dz² is +0.04, with z along the axis of Vzz. These counts move charge from anions to cations, so they compare only between sites with like neighbours, and to about 0.03 electron. A positive imbalance makes Vzz more positive, but uneven p orbitals, which aren't counted, often outweigh it.", "The gradient at Pt1 and Pt2 is what is left of large parts that cancel.", "The gradient at Ni is less sure than the known error says. In our repeats of gradients over 0.3 × 10²¹ V/m² that passed our other checks, our DFT code's and VASP's sizes differed by over a quarter at 17 of 48 sites of Ni, against 4% of the sites of most other elements.", "At Ca, Ni, Ga1, Ga2 and Ga3, a coarser mesh of k-points may change the gradient by up to a quarter, or by 0.04 × 10²¹ V/m² where it is small.", "We haven't compared a gradient at Pt1 and Pt2 with measurement, so the known error doesn't cover it.", "Where the asymmetry is near 1, Vzz's sign and axis say little.", "The remaining notes are on the crystal's structure and ground state.", "The magnetic order is undecided, since the lowest states are too close to rank with confidence. DFT often gives a metal weak moments that the real one lacks, so this one's may not be real."]}, "run_times": {"this_property": ["Our DFT code, r²SCAN single point with electric field gradients (10 atoms, 2,250 k-points, spin-polarised): 91 s on 16 vCPUs (Intel Xeon).", "Our DFT code, r²SCAN single point with electric field gradients on a coarser k-mesh as a check (10 atoms, 968 k-points, spin-polarised): 4.2 min on 4 vCPUs (Intel Xeon).", "Our DFT code, r²SCAN single point (10 atoms, 576 k-points, spin-polarised): 98 s on 16 vCPUs (AMD EPYC).", "Together these used 67 vCPU-minutes."]}}